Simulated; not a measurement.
{"formula": "Zn3(PO4)2", "space_group": "P-1", "property": "band gap", "method": {"name": "HSE06, without phonons or spin–orbit coupling, but for the values that name the coupling", "program": "dft", "known_error": "In our tests on crystals other than halides to which it gave 4 to 6 eV, HSE06 missed 14 measured band gaps by 0.4 eV on average, nearly always too narrow, and 28 edges of absorption by as much, either way."}, "notes": ["HSE06's band edges were sought on its k-mesh, at points where the ground state's bands lie at or near their edges, and where its own levels pointed to a narrower gap. So a place that symmetry doesn't fix is usually taken from those bands, and is only rough.", "Coordinates of k are in the reciprocal axes of the conventional cell."], "caution": "The crystal's structure or ground state is in some doubt; see the notes after the results.", "values": {"band_gap_eV": 5.28, "gap_type": "indirect", "valence_top_at": "near k = (0.31, 0.13, 0.53)", "conduction_bottom_at": "Γ", "least_direct_gap_eV": 5.54, "least_direct_gap_at": "Γ", "band_gap_with_spin_orbit_eV": 5.28}, "structure": {"cell": {"a": 4.937, "b": 5.146, "c": 6.499, "alpha": 72.64, "beta": 86.34, "gamma": 67.51}, "sites": [["Zn", "1a", 0, 0, 0], ["Zn", "2i", 0.2859, 0.2448, 0.3113], ["P", "2i", 0.3524, 0.3654, 0.7749], ["O", "2i", 0.136, 0.6776, 0.669], ["O", "2i", 0.2364, 0.2274, 0.9902], ["O", "2i", 0.3462, 0.6261, 0.1797], ["O", "2i", 0.3944, 0.1626, 0.6311]], "relaxed_in": "r²SCAN", "starting_structure": "a calculated one from the Open Quantum Materials Database"}, "ground_state": {"method": "r²SCAN", "program": "dft", "energy_above_hull_meV_per_atom": 14, "band_gap_eV": 3.92, "magnetic_order": "none"}, "notes_on_the_results": {"notes": ["Spin–orbit coupling doesn't change the gap in r²SCAN on this structure, and so is taken not to change HSE06's.", "The remaining notes are on the crystal's structure and ground state.", "The crystal lies 14 meV per atom above another structure of this formula, a measured one (COD 1534346) in space group C2/c."]}, "run_times": {"this_property": ["HSE06 single point with band energies (13 atoms, 48 k-points, bands at 4 k-points): 17 s on 16 vCPUs (AMD EPYC).", "r²SCAN+SOC single point with band energies (13 atoms, 75 k-points, with a search for the band edges over many further k-points): 11 s on 16 vCPUs (AMD EPYC).", "Together these used 7.5 vCPU-minutes.", "Of these, the runs added for a study of the band edges with spin–orbit coupling (methods run: r²SCAN+SOC) used 2.9 vCPU-minutes.", "A calculation may also rest on runs that weren't added for it."]}}